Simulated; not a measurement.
{"formula": "EuCrAmSnO6", "space_group": "F-43m", "property": "relaxed structure and formation energy", "method": {"name": "r²SCAN+U (U = 1 eV on Cr)", "program": "dft", "known_error": "On oxides and halides with a U in our tests, it missed measured formation enthalpies by 0.03 eV per atom and volumes by 1% on average."}, "notes": ["One compound that might be among its lowest competing phases, EuCr₄Am₃O₁₂ (structure by analogy, space group Pm, with 20 atoms in its primitive cell), went uncalculated, so the energy above the hull may be too low.", "DFT took every step of the relaxation. No distortion of lower symmetry was looked for, except any that an order of spins or orbitals brings, so the crystal may be unstable against one.", "The values with spin–orbit coupling rest on a further run, with no atom moved and the spins started along c. All the others leave it out. With Pa to Cm we haven't tested the coupling's effect on the formation energy against measurement, and it can differ much between functionals and between programs.", "The hull is built from a list of measured and predicted phases of these elements, in the same method. Most of those were relaxed by a learned potential and then loosely by DFT, which in a few left the potential's cell as it was.", "The energies of the metals with a U, and of O₂, F₂ and Cl₂, each have a shift that is fitted to measured formation enthalpies.", "The density takes Am's mass number as 243.", "The states at the Fermi level are averaged over about 0.1 eV.", "Our list of phases has no other structure of this formula, so none was compared.", "Nearly all the compounds of Am from which the hull is built are copies of like elements' compounds, so a missing competing phase is likelier than usual.", "r²SCAN puts Eu's filled 4f levels too high, which narrows the gap of a compound of divalent Eu or closes it, and its volume can be 5% too small.", "A partly filled 5f shell has several states in r²SCAN, and a calculation can end in one that is up to 0.1 eV per atom above the lowest, with another gap and another ranking of the magnetic orders. In our tests against measurement, r²SCAN bound trivalent americium too weakly, by about 0.8 eV for each Am atom, and tetravalent by 0.4. So it can make americium divalent where it really isn't.", "The moments on americium are the spins alone, without the orbital moment. In trivalent americium, the usual kind, the orbital moment cancels the spin, so americium may really have no moment.", "Americium has no stable isotope, so this crystal is radioactive.", "r²SCAN puts the filled 5f levels of americium too high and the empty ones too low, which can close a gap, and then makes its magnetic order unreliable.", "r²SCAN+U can choose the wrong magnetic order, or give one to a crystal that really has none."], "caution": "Some of these results are doubtful; see the notes after them.", "values": {"formation_energy_eV_per_atom": -2.631, "energy_above_hull_meV_per_atom": 127, "band_gap_eV": 0.0, "states_at_fermi_level_per_eV_per_atom": 1.0, "unenhanced_sommerfeld_coefficient_mJ_per_K2_per_mol_of_atoms": 2.35, "density_g_per_cm3": 8.87, "volume_Å3_per_atom": 12.38, "magnetic_order": "ferrimagnetic", "kind_of_order_is_decided_in_this_method": true, "net_moment_μB_per_formula_unit": 10.0, "formation_energy_with_spin_orbit_eV_per_atom": -2.631, "band_gap_with_spin_orbit_eV": 0.0, "states_at_fermi_level_with_spin_orbit_per_eV_per_atom": 1.12, "dimensions_of_bonding": 3, "is_polar": false, "nearest_neighbours_Å": {"Cr–O": 1.95, "Sn–O": 2.01, "Am–O": 2.8, "Eu–O": 2.8}, "neighbours": {"Eu": "12 O at 2.80 Å [EuO₁₂ cuboctahedron]", "Cr": "6 O at 1.95 Å [CrO₆ octahedron]", "Am": "12 O at 2.80 Å [AmO₁₂ cuboctahedron]", "Sn": "6 O at 2.01 Å [SnO₆ octahedron]", "O": "1 Cr at 1.95 Å, 1 Sn at 2.01 Å (Cr–O–Sn 180°), 2 Eu at 2.80 Å and 2 Am at 2.80 Å"}, "shortest_distances_of_other_pairs_Å": {"Eu–Cr": 3.43, "Eu–Sn": 3.43, "Cr–Am": 3.43, "Am–Sn": 3.43, "Eu–Am": 3.96, "Cr–Sn": 3.96}, "lowest_mixture_of_other_formulas": [{"formula": "Am2Sn2O7", "space_group": "Fd-3m", "share_of_atoms": 0.481, "formation_energy_eV_per_atom": -2.677, "structure_is_by_analogy": true}, {"formula": "Eu2CrO4", "space_group": "I4/mmm", "share_of_atoms": 0.35, "formation_energy_eV_per_atom": -3.045, "structure_is_by_analogy": true}, {"formula": "Cr2O3", "space_group": "R-3c", "share_of_atoms": 0.094, "formation_energy_eV_per_atom": -2.375, "structure_is_from": "the Materials Project"}, {"formula": "CrAmO3", "space_group": "Pnma", "share_of_atoms": 0.062, "formation_energy_eV_per_atom": -2.897, "structure_is_by_analogy": true}, {"formula": "Sn", "share_of_atoms": 0.013}], "energy_above_that_mixture_meV_per_atom": 127}, "structure": {"cell": {"a": 7.912}, "sites": [["Eu", "4a", 0, 0, 0], ["Cr", "4c", 0.25, 0.25, 0.25], ["Am", "4b", 0.5, 0.5, 0.5], ["Sn", "4d", 0.75, 0.75, 0.75], ["O", "24g", 0.0037, 0.25, 0.25]], "relaxed_in": "r²SCAN+U (U = 1 eV on Cr)", "before_relaxation": {"source": "a guess, made by putting other elements into another crystal's structure, with its cell estimated from like compounds, by learned potentials and a fit to DFT's volumes", "space_group": "F-43m", "cell": {"a": 7.926}, "sites": [["Eu", "4a", 0, 0, 0], ["Cr", "4c", 0.25, 0.25, 0.25], ["Am", "4b", 0.5, 0.5, 0.5], ["Sn", "4d", 0.75, 0.75, 0.75], ["O", "24g", 0.0035, 0.25, 0.25]]}}, "notes_on_the_results": {"notes": ["Through its 12 O, Eu shares faces with 4 Cr, 6 Am and 4 Sn, and corners with 12 Eu. Through its 6 O, Cr shares faces with 4 Eu and 4 Am, and corners with 6 Sn. Through its 12 O, Am shares faces with 6 Eu, 4 Cr and 4 Sn, and corners with 12 Am. Through its 6 O, Sn shares faces with 4 Eu and 4 Am, and corners with 6 Cr.", "The formation energy is relative to distorted bcc Eu (antiferromagnetic in r²SCAN), Cr's fitted energy, distorted double hcp Am (antiferromagnetic in r²SCAN, unlike the real metal), grey Sn and O₂'s fitted energy.", "The relaxed crystal is itself among the listed phases, one built by analogy with a form of SmEuCrSnO₆.", "The starting structure's symmetry leaves electrons in a partly filled degenerate level, so strains that split it were tried too, and led to this state.", "A distortion to a lower symmetry strains the crystal by up to 0.3%, which is averaged out in the structure that is given.", "Occupations of the d shells' natural orbitals, out of 1 for each spin, with U = 1 eV on Cr: Cr, majority 0.98 × 3, 0.29 × 2 and minority 0.24 × 2, 0.10 × 3.", "The electrons with a U may settle in several states, and this is the lowest that a search found in this cell.", "The crystal comes out as a metal with its U, which suits insulators: a U favours moments, and an order of charges or orbitals that would open a gap can be missed."]}, "run_times": {"relaxation_and_ground_state": ["r²SCAN+U single point, 31 runs (spin-polarised): from 32 s (10 atoms, 4×4×4 k-mesh) to 6.8 min (20 atoms, 72 k-points, light settings) on 4 vCPUs (Intel Xeon), summing to 54 min.", "r²SCAN+U single point, 3 runs (20 atoms, spin-polarised, light settings): from 59 s to 3.4 min (both of those: 108 k-points) on 16 vCPUs (Intel Xeon), summing to 5.5 min.", "r²SCAN+U search for the lowest filling of the orbitals, 2 runs (10 atoms, 3×3×3 k-mesh, spin-polarised, light settings): 45 s to 7.3 min each on 4 vCPUs (Intel Xeon).", "r²SCAN+U relaxation, 6 runs (10 atoms, spin-polarised): from 39 s (7×7×7 k-mesh, 4 steps) to 3.4 min (9×9×9 k-mesh, 4 steps) on 16 vCPUs (Intel Xeon), summing to 12 min.", "r²SCAN+U single point with band energies, 2 runs (10 atoms, 9×9×9 k-mesh, spin-polarised): 88 s (bands at 7 k-points) and 2.3 min (bands at 163 k-points) on 16 vCPUs (Intel Xeon).", "r²SCAN+U single point with density of states (10 atoms, 6×6×6 k-mesh, 12×12×12 k-mesh for the density of states, spin-polarised): 75 s on 16 vCPUs (Intel Xeon).", "r²SCAN+U+SOC single point with density of states (10 atoms, 6×6×6 k-mesh, 12×12×12 k-mesh for the density of states): 11 min on 16 vCPUs (Intel Xeon).", "Together these used 13 vCPU-hours."]}}